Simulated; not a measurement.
{"series": "Capture at the (0/-1) level of v_Ga in wurtzite GaN, alone and with a neighbouring defect", "what_changes": "the neighbour", "about": "These values are gathered from the members' own records, and the series may have further members that aren't given here. A pair of members is compared in the methods that have both. The methods disagree on it if two put it in opposite orders, each by more than any stated margin, and it's otherwise too close to tell if one is within that margin. Signs are counted likewise. A percentage is null where the mean size is within the margin. Agreement between methods doesn't show that they're right.", "quantities": [{"quantity": "the level above the valence band, in eV", "methods_and_checks": ["DFT, in supercells of 120 to 224 sites, with the screened hybrid HSE06, r²SCAN with 1/ε∞ of exact exchange (DD-r²SCAN), the middle-range hybrid HISS and plain r²SCAN. Each has its own band edges and its own curves, along the line between the two charges' minima. A small v is a vacancy. HSE06's levels passed their lab check, missing 55 measured ones, mostly in Si, Ge and GaN, by 0.13 eV on average (10% of the gap), while HISS's and r²SCAN's failed it. HSE06's differences within a host missed by 0.14 eV, nearly their own mean size, its only three in oxides were about 0.4 eV too shallow, and no gate oxide or silicon nitride was checked."], "members": [{"member": "v_Ga", "note": "Its own record has further notes.", "DD-r²SCAN": 1.7, "HISS": 1.84, "r²SCAN": 0.99}, {"member": "v_Ga–v_N", "note": "Its own record has further notes.", "DD-r²SCAN": 1.71, "HISS": 2.04}, {"member": "v_Ga–H_i", "note": "Its own record has further notes.", "DD-r²SCAN": 1.6, "HISS": 1.75}, {"member": "Be_Ga–v_Ga", "note": "Its own record has further notes.", "DD-r²SCAN": 1.36, "HISS": 1.57, "r²SCAN": 0.43}, {"member": "B_Ga–v_Ga", "note": "Its own record has further notes.", "DD-r²SCAN": 1.74}, {"member": "O_N–v_Ga", "note": "Its own record has further notes.", "DD-r²SCAN": 1.73, "HISS": 1.87}, {"member": "F_N–v_Ga", "DD-r²SCAN": 1.82, "HISS": 1.97, "r²SCAN": 1.06}, {"member": "v_Ga–F_i", "note": "Its own record has further notes. The search for starts, in HSE06 or r²SCAN, met a state well under its own lowest v_Ga–F_i(0), at this charge or another, in which the host had rearranged further or another defect had formed. That state wasn't taken as a start."}, {"member": "Al_Ga–v_Ga", "note": "Its own record has further notes.", "DD-r²SCAN": 1.68, "HISS": 1.82, "r²SCAN": 0.95}, {"member": "Si_Ga–v_Ga", "note": "Its own record has further notes.", "DD-r²SCAN": 1.78, "HISS": 1.93, "r²SCAN": 1.01}, {"member": "S_N–v_Ga", "DD-r²SCAN": 1.82, "HISS": 1.95}, {"member": "Ca_Ga–v_Ga", "note": "Its own record has further notes.", "DD-r²SCAN": 1.86, "HISS": 2.05}, {"member": "Sc_Ga–v_Ga", "note": "Its own record has further notes.", "DD-r²SCAN": 1.61, "HISS": 1.75, "r²SCAN": 0.85}, {"member": "Mn_Ga–v_Ga", "note": "Its own record has further notes.", "DD-r²SCAN": 1.71, "HISS": 1.85}, {"member": "Fe_Ga–v_Ga", "note": "Its own record has further notes.", "DD-r²SCAN": 1.72, "HISS": 1.85}, {"member": "Ge_Ga–v_Ga", "note": "Its own record has further notes.", "DD-r²SCAN": 1.76, "HISS": 1.89}, {"member": "In_Ga–v_Ga", "note": "Its own record has further notes.", "DD-r²SCAN": 1.65, "HISS": 1.79}, {"member": "Sn_Ga–v_Ga", "note": "Its own record has further notes.", "DD-r²SCAN": 1.83, "HISS": 1.98}]}, {"quantity": "the mean of the two charges' relaxation energies, in eV", "methods_and_checks": ["DFT, in supercells of 120 to 224 sites, with the screened hybrid HSE06, r²SCAN with 1/ε∞ of exact exchange (DD-r²SCAN), the middle-range hybrid HISS and plain r²SCAN. Each has its own band edges and its own curves, along the line between the two charges' minima. A small v is a vacancy. These missed their lab check: 20 in HSE06, mostly in GaN, were too large by 0.17 eV on average (53% of their mean), as an offset and not a factor, though changes within a host were good to 28%."], "members": [{"member": "v_Ga", "note": "Its own record has further notes.", "r²SCAN": 0.37}, {"member": "v_Ga–v_N", "note": "Its own record has further notes.", "DD-r²SCAN": 1.62, "HISS": 1.99}, {"member": "v_Ga–H_i", "note": "Its own record has further notes."}, {"member": "Be_Ga–v_Ga", "note": "Its own record has further notes. In HSE06, DD-r²SCAN and HISS Be_Ga–v_Ga(-1) changes its electronic state on the way to the conduction band, probably as its remaining hole hops to the carrier's atom."}, {"member": "B_Ga–v_Ga", "note": "Its own record has further notes."}, {"member": "O_N–v_Ga", "note": "Its own record has further notes."}, {"member": "F_N–v_Ga", "r²SCAN": 0.42}, {"member": "v_Ga–F_i", "note": "Its own record has further notes.", "HISS": 0.74, "r²SCAN": 0.37}, {"member": "Al_Ga–v_Ga", "note": "Its own record has further notes.", "DD-r²SCAN": 0.55, "r²SCAN": 0.37}, {"member": "Si_Ga–v_Ga", "note": "Its own record has further notes.", "r²SCAN": 0.35}, {"member": "S_N–v_Ga", "r²SCAN": 0.41}, {"member": "Ca_Ga–v_Ga", "note": "Its own record has further notes.", "DD-r²SCAN": 1.01}, {"member": "Sc_Ga–v_Ga", "note": "Its own record has further notes."}, {"member": "Mn_Ga–v_Ga", "note": "Its own record has further notes. In HISS Mn_Ga–v_Ga(-1) changes its electronic state on the way to the conduction band, probably as its remaining hole hops to the carrier's atom.", "r²SCAN": 0.37}, {"member": "Fe_Ga–v_Ga", "note": "Its own record has further notes.", "r²SCAN": 0.35}, {"member": "Ge_Ga–v_Ga", "note": "Its own record has further notes.", "r²SCAN": 0.37}, {"member": "In_Ga–v_Ga", "note": "Its own record has further notes."}, {"member": "Sn_Ga–v_Ga", "note": "Its own record has further notes."}]}, {"quantity": "the classical barrier to capturing an electron, in eV, where the level is in the gap and the curves give one under 2.5", "methods_and_checks": ["DFT, in supercells of 120 to 224 sites, with the screened hybrid HSE06, r²SCAN with 1/ε∞ of exact exchange (DD-r²SCAN), the middle-range hybrid HISS and plain r²SCAN. Each has its own band edges and its own curves, along the line between the two charges' minima. A small v is a vacancy. These missed their lab check: half of 16 in HSE06 were 0.12 to 2.3 eV where the measured activation energy is under 0.09, so a high one doesn't show that the real capture is slow."], "members": [{"member": "v_Ga", "note": "Its own record has further notes. HSE06's and HISS's rest on an extended curve."}, {"member": "v_Ga–v_N", "note": "Its own record has further notes. r²SCAN's rests on an extended curve.", "r²SCAN": 0.05}, {"member": "v_Ga–H_i", "note": "Its own record has further notes. HSE06's is 0.8 to 1.5, by where the extension begins. DD-r²SCAN's, HISS's and r²SCAN's rest on an extended curve. In HSE06 the range of the electron's barrier includes an extension from a point at which two orbitals seem to mix, which tends to be too high."}, {"member": "Be_Ga–v_Ga", "note": "Its own record has further notes. HSE06's is 0.9 to 2.0, by whether the extension is straight or follows the carrier's eigenvalue, whose 0.9 is usually the nearer. HISS's rests on an extended curve. In HSE06 and HISS Be_Ga–v_Ga(-1) changes its electronic state on the way to the conduction band, probably as its remaining hole hops to the carrier's atom."}, {"member": "B_Ga–v_Ga", "note": "Its own record has further notes. HSE06's is not found, as the level stops moving. DD-r²SCAN's, HISS's and r²SCAN's rest on an extended curve. In HSE06 the carrier moves to other atoms on the way to the conduction band, and the curves follow it."}, {"member": "O_N–v_Ga", "note": "Its own record has further notes. HSE06's is 0.6 to 1.2, by where the extension begins. DD-r²SCAN's, HISS's and r²SCAN's rest on an extended curve. In HSE06 the range of the electron's barrier includes an extension from a point at which two orbitals seem to mix, which tends to be too high."}, {"member": "F_N–v_Ga"}, {"member": "v_Ga–F_i", "note": "Its own record has further notes. HSE06's is 0.4 to 0.9, by where the extension begins. DD-r²SCAN's, HISS's and r²SCAN's rest on an extended curve. In HSE06 the range of the electron's barrier includes an extension from a point at which two orbitals seem to mix, which tends to be too high."}, {"member": "Al_Ga–v_Ga", "note": "Its own record has further notes. HSE06's is not found, as the level stops moving. HISS's and r²SCAN's rest on an extended curve. In HSE06 the carrier moves to other atoms on the way to the conduction band, and the curves follow it."}, {"member": "Si_Ga–v_Ga", "note": "Its own record has further notes. HSE06's is 0.5 to 1.3, by where the extension begins. DD-r²SCAN's, HISS's and r²SCAN's rest on an extended curve. In HSE06 the range of the electron's barrier includes an extension from a point at which two orbitals seem to mix, which tends to be too high."}, {"member": "S_N–v_Ga", "note": "HSE06's, DD-r²SCAN's, HISS's and r²SCAN's rest on an extended curve."}, {"member": "Ca_Ga–v_Ga", "note": "Its own record has further notes. HISS's rests on an extended curve.", "r²SCAN": 0.03}, {"member": "Sc_Ga–v_Ga", "note": "Its own record has further notes. HSE06's is not found, as the level stops moving. DD-r²SCAN's, HISS's and r²SCAN's rest on an extended curve. In HSE06 the carrier moves to other atoms on the way to the conduction band, and the curves follow it."}, {"member": "Mn_Ga–v_Ga", "note": "Its own record has further notes. HSE06's is 0.6 to 1.2, by where the extension begins. DD-r²SCAN's and r²SCAN's rest on an extended curve. In HSE06 the range of the electron's barrier includes an extension from a point at which two orbitals seem to mix, which tends to be too high."}, {"member": "Fe_Ga–v_Ga", "note": "Its own record has further notes. HSE06's, DD-r²SCAN's, HISS's and r²SCAN's rest on an extended curve."}, {"member": "Ge_Ga–v_Ga", "note": "Its own record has further notes. HSE06's, DD-r²SCAN's, HISS's and r²SCAN's rest on an extended curve."}, {"member": "In_Ga–v_Ga", "note": "Its own record has further notes. HSE06's is 0.7 to 1.4, by where the extension begins. DD-r²SCAN's, HISS's and r²SCAN's rest on an extended curve. In HSE06 the range of the electron's barrier includes an extension from a point at which two orbitals seem to mix, which tends to be too high."}, {"member": "Sn_Ga–v_Ga", "note": "Its own record has further notes. HSE06's is 0.4 to 1.0, by where the extension begins. DD-r²SCAN's, HISS's and r²SCAN's rest on an extended curve. In HSE06 the range of the electron's barrier includes an extension from a point at which two orbitals seem to mix, which tends to be too high. In r²SCAN the carrier moves to other atoms on the way to the conduction band, and the curves follow it."}]}, {"quantity": "the classical barrier to capturing a hole, in eV, where the level is in the gap and the curves give one under 2.5", "methods_and_checks": ["DFT, in supercells of 120 to 224 sites, with the screened hybrid HSE06, r²SCAN with 1/ε∞ of exact exchange (DD-r²SCAN), the middle-range hybrid HISS and plain r²SCAN. Each has its own band edges and its own curves, along the line between the two charges' minima. A small v is a vacancy. These missed their lab check: half of 16 in HSE06 were 0.12 to 2.3 eV where the measured activation energy is under 0.09, so a high one doesn't show that the real capture is slow."], "members": [{"member": "v_Ga", "note": "Its own record has further notes. HSE06's and HISS's rest on an extended curve."}, {"member": "v_Ga–v_N", "note": "Its own record has further notes.", "r²SCAN": 0.02}, {"member": "v_Ga–H_i", "note": "Its own record has further notes. HISS's and r²SCAN's rest on an extended curve. In HSE06 the carrier moves to other atoms on the way to the valence band, and the curves follow it."}, {"member": "Be_Ga–v_Ga", "note": "Its own record has further notes. HSE06's, DD-r²SCAN's, HISS's and r²SCAN's rest on an extended curve.", "r²SCAN": 0.01}, {"member": "B_Ga–v_Ga", "note": "Its own record has further notes. HSE06's and HISS's rest on an extended curve."}, {"member": "O_N–v_Ga", "note": "Its own record has further notes. HSE06's is 0.7 to 1.1, by where the extension begins. HISS's rests on an extended curve. In HSE06 the carrier moves to other atoms on the way to the valence band, and the curves follow it."}, {"member": "F_N–v_Ga", "note": "HSE06's is 0.5 to 0.7, by where the extension begins. DD-r²SCAN's, HISS's and r²SCAN's rest on an extended curve."}, {"member": "v_Ga–F_i", "note": "Its own record has further notes. HSE06's is not found, as the level stops moving. HISS's and r²SCAN's rest on an extended curve. In HSE06 the carrier moves to other atoms on the way to the valence band, and the curves follow it."}, {"member": "Al_Ga–v_Ga", "note": "Its own record has further notes. HISS's rests on an extended curve."}, {"member": "Si_Ga–v_Ga", "note": "Its own record has further notes. HSE06's is not found, as the level stops moving. HISS's rests on an extended curve. In HSE06 the carrier moves to other atoms on the way to the valence band, and the curves follow it."}, {"member": "S_N–v_Ga", "note": "HSE06's, DD-r²SCAN's and HISS's rest on an extended curve. In r²SCAN the carrier moves to other atoms on the way to the valence band, and the curves follow it."}, {"member": "Ca_Ga–v_Ga", "note": "Its own record has further notes. HSE06's and HISS's rest on an extended curve."}, {"member": "Sc_Ga–v_Ga", "note": "Its own record has further notes. HSE06's, HISS's and r²SCAN's rest on an extended curve."}, {"member": "Mn_Ga–v_Ga", "note": "Its own record has further notes. HISS's rests on an extended curve. In HSE06 the carrier moves to other atoms on the way to the valence band, and the curves follow it."}, {"member": "Fe_Ga–v_Ga", "note": "Its own record has further notes. HSE06's and HISS's rest on an extended curve."}, {"member": "Ge_Ga–v_Ga", "note": "Its own record has further notes. HSE06's is not found, as the level stops moving. DD-r²SCAN's and HISS's rest on an extended curve. In HSE06 the carrier moves to other atoms on the way to the valence band, and the curves follow it."}, {"member": "In_Ga–v_Ga", "note": "Its own record has further notes. HSE06's and HISS's rest on an extended curve."}, {"member": "Sn_Ga–v_Ga", "note": "Its own record has further notes. HSE06's, DD-r²SCAN's, HISS's and r²SCAN's rest on an extended curve."}]}]}